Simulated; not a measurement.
{"material": "amorphous Si₈₈H₁₂ at 2.167 g/cm³", "nominal_atomic_percent": {"H": 12.0, "Si": 88.0}, "how_its_cells_were_made": "Learned potentials (NEPs) cooled 6 melts of about 109 atoms (starting temperature 2000 to 2300 K) at 19 to 320 K/ps, at the stated density. Of several coolings of each, the amorphous one of lowest energy was annealed by the learned potential PET-MAD. The amorphous ones were 5 from NEP89 and 1 from the NEP fitted to PBEsol. VASP, in r²SCAN+rVV10 without spin, then relaxed each glass's atoms at 0 K. Springs hindered gas molecules from forming while it was hot. The density is an input. So fast a quench leaves far more dangling bonds than a real film has, and the composition may really crystallise or unmix.", "cell": "Number 3 of 6. One cell's values scatter about the glass's.", "atoms_in_the_cell": {"H": 14, "Si": 98}, "structure": {"method": "A learned potential's quench, last relaxed in r²SCAN+rVV10 by our DFT code.", "cubic_cell_side_angstrom": 12.846, "positions_angstrom": {"H": [[11.34, 10.07, 6.42], [8.29, 11.65, 7.16], [8.24, 4.49, 11.06], [0.86, 8.0, 8.01], [9.96, 9.79, 11.69], [1.5, 8.23, 11.06], [1.29, 5.76, 9.21], [9.63, 8.44, 2.71], [3.02, 7.31, 9.85], [12.28, 12.14, 8.34], [10.28, 11.93, 7.12], [7.55, 10.58, 11.16], [0.86, 10.07, 8.79], [8.45, 6.72, 12.02]], "Si": [[3.89, 10.61, 1.83], [4.11, 4.84, 8.16], [6.37, 6.83, 1.85], [7.3, 12.71, 7.45], [8.38, 1.34, 3.75], [6.22, 2.24, 1.06], [3.5, 6.62, 6.77], [3.71, 5.82, 4.59], [12.35, 5.67, 6.38], [5.16, 11.8, 7.37], [1.8, 4.46, 3.93], [8.62, 5.01, 7.56], [10.08, 11.68, 1.57], [12.52, 5.46, 4.03], [4.59, 11.78, 12.74], [4.6, 10.18, 5.78], [4.22, 10.05, 11.21], [12.08, 0.51, 4.34], [3.69, 2.95, 6.59], [4.84, 8.5, 7.36], [8.27, 2.94, 1.87], [1.03, 8.83, 5.01], [9.72, 2.55, 12.82], [7.58, 8.74, 1.02], [10.7, 9.87, 0.13], [4.85, 2.61, 2.97], [9.79, 3.49, 8.91], [1.99, 10.82, 8.18], [5.35, 3.72, 12.3], [6.8, 4.68, 10.74], [8.09, 6.95, 8.86], [9.06, 1.97, 10.55], [3.87, 0.89, 7.76], [5.14, 9.73, 3.59], [2.85, 8.62, 1.18], [10.02, 7.83, 5.13], [1.12, 0.82, 10.58], [11.45, 11.26, 3.47], [9.34, 6.2, 0.25], [10.22, 8.0, 1.39], [4.53, 7.17, 0.54], [3.95, 6.17, 10.08], [4.64, 1.21, 4.86], [11.63, 9.52, 5.06], [10.83, 4.63, 12.25], [4.17, 10.25, 8.88], [0.08, 10.62, 12.65], [11.11, 0.77, 0.64], [2.29, 12.05, 2.65], [6.23, 6.92, 10.37], [1.95, 1.14, 1.46], [11.09, 5.14, 9.98], [10.35, 1.92, 5.05], [12.26, 7.0, 2.24], [1.84, 4.24, 0.17], [1.11, 8.53, 2.69], [2.88, 0.52, 12.21], [1.23, 7.24, 6.78], [10.46, 4.06, 4.06], [2.34, 10.54, 5.88], [10.92, 2.14, 7.38], [8.1, 5.3, 2.0], [7.12, 8.15, 7.09], [6.1, 3.77, 8.66], [9.02, 5.98, 4.07], [7.94, 12.02, 11.25], [10.36, 6.6, 7.1], [5.85, 8.55, 12.06], [1.65, 0.28, 8.25], [12.63, 1.49, 2.25], [7.22, 0.71, 9.69], [8.06, 9.05, 5.11], [10.91, 12.73, 8.2], [3.85, 2.36, 11.18], [7.01, 3.63, 6.47], [11.9, 3.68, 2.34], [7.05, 6.81, 5.19], [1.56, 3.05, 5.79], [5.21, 4.03, 4.94], [2.72, 3.22, 2.16], [7.34, 10.04, 3.08], [5.29, 7.35, 3.78], [12.83, 3.61, 7.35], [10.41, 7.4, 9.35], [5.18, 1.76, 9.43], [10.11, 12.69, 10.43], [2.0, 9.33, 11.95], [0.47, 4.54, 9.46], [6.93, 1.39, 5.63], [12.15, 12.62, 11.64], [2.69, 12.58, 4.83], [1.61, 3.09, 10.94], [6.71, 12.8, 0.39], [7.96, 12.19, 2.38], [12.65, 5.21, 0.75], [3.71, 5.38, 12.28], [0.45, 10.73, 2.15], [0.98, 0.83, 5.89]]}}, "density": {"method": "It's an input.", "g_per_cm3": 2.17}, "pressure": {"method": "The static pressure at that density, in r²SCAN+rVV10 by our DFT code.", "known_error": "It was within 1.5 GPa of VASP's in 19 films. It depends on the quench, and isn't a prediction of a deposited film's stress.", "gpa": 0.7}, "thermal_conductivity": {"method": "Calculated by the harmonic theory of Allen and Feldman, in r²SCAN+rVV10 without spin, by our plane-wave PAW DFT code. That relaxed the cell's atoms again at its volume, to 0.003 eV/Å, and found its force constants by perturbation theory, at 500 eV and the k-point (¼, ¼, ¼). They were interpolated to 4×4×4 wavevectors. The long-ranged forces of the Born charges are left out in this cell, where the filled and empty levels at that k-point, which may be a defect's, lie within 0.5 eV, and the levels there are smeared by 0.05 eV. A mode's diffusivity sums its couplings to the others by the heat flux, and we gave that sum's delta function a Gaussian's standard deviation of 1.1 meV, which is four spacings of the lower half of the modes. The modes have Bose–Einstein statistics, and the structure is frozen at every temperature. Anharmonicity, the long free paths of sound waves, any electrons' heat and a film's interfaces are left out.", "known_error": "It failed its check, and can read far too low. For 17 films of silicon nitride, silicon and carbon at room temperature, it gave a median 0.7 of the measured value, and 0.4 to 1.0 for eight in ten. It told them apart no better than one constant does. Hydrogenated silicon came out at a third of the measured value, and a bulk diamond-like carbon at under a tenth. Three carbon films read 0.8 to 1.5 at room temperature, and 0.4 to 0.9 at 100 K.", "cautions": ["Some of these results are doubtful; see the notes after them."], "at_300_k_w_per_m_k": 0.604, "along_x_y_and_z_at_300_k_w_per_m_k": [0.622, 0.544, 0.647], "by_temperature_w_per_m_k": {"100 K": 0.376, "150 K": 0.483, "200 K": 0.545, "250 K": 0.581, "300 K": 0.604, "400 K": 0.63, "500 K": 0.643, "600 K": 0.65}, "notes_on_the_results": {"cautions": ["In this cell, halving or doubling the Gaussian changes the value at 100 K by 14%."]}}, "run_times": ["r²SCAN+rVV10 relaxation, perturbation theory and Allen–Feldman sums in our DFT code (112 atoms): 1,663 s on 16 vCPUs (AMD EPYC)."]}